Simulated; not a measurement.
{"material": "amorphous Si₂₂Se₇₈", "family": "selector and phase-change alloys", "design": {"base": "Se", "second": "Si", "second_percent": 22, "third": null, "third_percent": 0, "fourth": null, "fourth_percent": 0}, "nominal_atomic_percent": {"Se": 78.0, "Si": 22.0}, "method": "One cell of this glass, which learned potentials quenched from the melt and DFT then relaxed. One cell's values scatter about the glass's. The melts were cooled under a load, which was chosen to bring six trial glasses near their measured densities. So fast a quench leaves more disorder than a real glass has, and the composition may really crystallise or unmix. VASP then calculated the cells in r²SCAN+rVV10 at one k-point, without spin. A cell counts as relaxed if no force is over 0.15 eV/Å. A learned potential proposes how the ions follow a strain or a field, and directions in which it slides are pinned. That can leave one cell's modulus a fifth too high. The moduli are Voigt's averages, an upper bound. Neighbours are counted within 0.4 Å of the sum of their covalent radii but not across four-membered rings, and their means are over the atoms. The mean bond length averages each kind of bond's median. The formation energy is from the elements' crystals and molecules, whose runs had their own cutoff and k-meshes, with no correction. The electrons' responses are plain r²SCAN's. The spectrum is of independent electrons on a finer mesh, with the empty bands raised by HSE06's shift. Tauc's line is fitted where α is 100,000 to 400,000 per cm. The index is at 1550 nm, from that spectrum alone. The index leaves out the defects' absorption, below the Tauc gap or under 0.25 eV in r²SCAN. A nearly gapless cell's index can be a fifth from the others'.", "check_against_measurements": {"summary": "Against measurements on chalcogenide films and glasses, this method's mean error, and its root-mean-square error in a change, were: density 3% low and 4% (32 cases, and 1 with no value); Young's modulus 14% low and 20% (32 cases); index 7% high and 11% (18 cases); dielectric constant κ 4% high and 24% (8 cases, and 2 with no value); Tauc gap 22% low and 29% (27 cases). Over amorphous materials of all sorts, they were 1% high and 2% for 50 bond lengths, and 1% high and 13% for 53 coordination numbers. Between like materials the Tauc gap did no better than predicting no change. There were too few cases to judge dielectric constant κ. No formation energy or thermal conductivity was compared.", "properties": {"density": {"bar": "met", "least_change_taken_as_resolved": "10%"}, "Young's modulus": {"bar": "missed, with an error in a change of 20%, against a bar of 13% and 44% for predicting no change", "least_change_taken_as_resolved": "22%"}, "refractive index": {"bar": "missed, with an error in a change of 11%, against a bar of 3.5% and 22% for predicting no change", "least_change_taken_as_resolved": "13%"}, "mean bond length": {"bar": "missed, with an error in a change of 2.7% among films, against a bar of 2% and 22% for predicting no change", "least_change_taken_as_resolved": "4%"}, "mean coordination number": {"bar": "missed, with an error in a change of 13% (15% among films), against a bar of 10% and 69% for predicting no change", "least_change_taken_as_resolved": "17%"}}, "failed": {"Tauc gap, between like materials": "an error in a change of 29%, against a bar of 9% and 24% for predicting no change"}}, "atoms_in_the_cell": {"Se": 78, "Si": 22}, "density_g_per_cm3": 3.576, "youngs_modulus_gpa": 9.601, "mean_coordination": 2.44, "mean_bond_length_angstrom": 2.307, "formation_energy_ev_per_atom": -0.249, "static_dielectric_constant": 6.182, "refractive_index": 2.218, "bulk_modulus_gpa": 9.094, "shear_modulus_gpa": 3.626, "electronic_dielectric_constant": 5.023, "hse06_gap_between_levels_at_gamma_ev": 2.146, "failures": [], "structure_from_the_learned_potential": {"cubic_cell_side_angstrom": 14.585, "positions_angstrom": {"Se": [[0.744, 1.347, 5.6], [10.334, 5.523, 3.345], [4.367, 12.945, 2.042], [0.912, 7.128, 11.209], [4.802, 1.799, 9.878], [9.038, 7.089, 0.424], [8.873, 1.628, 11.472], [4.867, 9.241, 7.552], [2.816, 11.512, 3.092], [10.333, 0.83, 8.022], [7.366, 14.435, 0.156], [11.178, 3.866, 10.134], [3.758, 2.606, 0.809], [6.007, 0.907, 13.211], [13.183, 12.897, 7.638], [13.16, 3.048, 2.866], [7.97, 5.179, 11.764], [0.819, 7.781, 5.512], [10.688, 3.836, 13.931], [1.647, 2.747, 1.775], [13.585, 10.603, 2.175], [7.286, 13.936, 8.695], [6.864, 2.648, 2.384], [5.899, 5.711, 8.919], [4.3, 0.406, 6.567], [12.466, 3.834, 6.221], [3.773, 7.334, 3.35], [9.904, 11.897, 2.425], [6.027, 13.37, 3.651], [7.155, 3.949, 0.372], [7.969, 8.785, 11.651], [11.99, 9.436, 6.714], [9.803, 2.198, 4.653], [7.408, 2.649, 7.317], [13.484, 6.497, 8.258], [4.035, 14.213, 12.764], [0.426, 1.364, 0.233], [5.208, 10.903, 5.94], [3.9, 4.606, 12.038], [12.602, 13.138, 14.573], [1.616, 8.375, 3.452], [5.346, 0.849, 4.508], [5.663, 5.711, 0.695], [12.485, 13.785, 3.8], [11.332, 7.031, 11.98], [1.047, 12.145, 9.878], [4.318, 8.115, 12.458], [14.384, 9.805, 13.253], [1.153, 2.117, 12.804], [2.023, 6.023, 0.057], [6.532, 9.74, 4.414], [0.153, 14.196, 3.247], [1.998, 14.363, 9.708], [12.343, 0.216, 10.822], [1.6, 12.563, 14.333], [14.085, 3.761, 12.27], [2.625, 5.928, 8.195], [13.324, 9.851, 9.937], [1.517, 2.582, 7.535], [7.126, 9.167, 8.256], [12.04, 7.024, 2.799], [7.402, 10.381, 0.249], [2.702, 10.86, 10.914], [1.161, 9.509, 7.178], [10.262, 11.865, 9.317], [12.817, 6.421, 0.641], [9.678, 6.932, 8.855], [0.153, 3.55, 9.998], [10.763, 10.224, 13.674], [5.44, 12.646, 9.502], [9.193, 13.454, 13.53], [8.943, 1.593, 2.547], [3.59, 9.62, 14.125], [5.172, 9.028, 2.631], [7.66, 6.002, 5.914], [1.228, 4.813, 4.617], [1.604, 12.818, 4.557], [4.482, 4.239, 5.497]], "Si": [[12.108, 12.35, 2.087], [9.693, 3.705, 11.869], [2.442, 4.378, 6.523], [12.121, 10.996, 8.363], [13.772, 8.752, 8.004], [9.21, 6.97, 11.09], [3.83, 4.664, 14.357], [14.203, 3.199, 4.888], [9.337, 11.581, 0.221], [2.7, 6.48, 12.511], [7.556, 6.966, 7.98], [0.715, 5.715, 9.43], [4.141, 14.276, 10.476], [6.21, 4.572, 6.97], [14.196, 11.505, 0.176], [10.707, 1.653, 10.119], [1.899, 10.71, 13.054], [11.545, 13.737, 8.969], [5.937, 1.07, 8.024], [11.423, 3.712, 4.195], [10.874, 6.124, 14.041], [8.848, 8.98, 13.751]]}}, "structure_relaxed_by_dft": {"cubic_cell_side_angstrom": 14.654, "positions_angstrom": {"Se": [[0.779, 1.361, 5.642], [10.426, 5.522, 3.349], [4.301, 12.977, 2.075], [0.964, 7.096, 11.289], [4.868, 1.787, 9.911], [9.133, 7.171, 0.417], [8.859, 1.672, 11.523], [4.845, 9.296, 7.551], [2.78, 11.541, 3.172], [10.321, 0.818, 8.061], [7.4, 14.512, 0.185], [11.157, 3.9, 10.135], [3.79, 2.701, 1.02], [5.991, 0.934, 13.371], [13.27, 13.013, 7.698], [13.255, 3.036, 2.91], [7.986, 5.267, 11.856], [1.008, 7.797, 5.654], [10.711, 3.888, 13.929], [1.595, 2.844, 1.759], [13.694, 10.685, 2.167], [7.305, 13.959, 8.762], [6.871, 2.699, 2.459], [5.949, 5.604, 8.969], [4.285, 0.313, 6.609], [12.536, 3.869, 6.254], [3.72, 7.472, 3.284], [9.995, 11.935, 2.384], [5.982, 13.488, 3.623], [7.155, 3.981, 0.434], [7.994, 8.84, 11.709], [12.144, 9.496, 6.778], [9.891, 2.182, 4.638], [7.4, 2.573, 7.242], [13.569, 6.553, 8.356], [4.055, 14.307, 12.827], [0.513, 1.327, 0.223], [5.222, 10.993, 5.98], [3.978, 4.568, 12.179], [12.693, 13.167, 14.578], [1.575, 8.459, 3.509], [5.228, 0.863, 4.52], [5.716, 5.795, 0.727], [12.559, 13.894, 3.717], [11.372, 7.095, 11.999], [1.052, 12.219, 9.968], [4.348, 8.121, 12.491], [14.506, 9.821, 13.321], [1.166, 2.104, 12.85], [2.058, 6.048, 0.07], [6.498, 9.857, 4.385], [0.178, 14.295, 3.251], [2.053, 14.42, 9.725], [12.351, 0.267, 10.855], [1.64, 12.605, 14.37], [14.093, 3.698, 12.307], [2.641, 5.91, 8.28], [13.471, 9.945, 10.001], [1.513, 2.587, 7.578], [7.081, 9.12, 8.322], [12.13, 7.017, 2.722], [7.47, 10.478, 0.204], [2.721, 10.887, 10.94], [1.252, 9.56, 7.297], [10.365, 11.911, 9.35], [12.886, 6.289, 0.621], [9.675, 6.974, 8.895], [0.08, 3.547, 10.037], [10.822, 10.299, 13.674], [5.439, 12.695, 9.532], [9.283, 13.614, 13.64], [8.943, 1.631, 2.549], [3.598, 9.597, 14.177], [5.104, 9.212, 2.599], [7.677, 5.97, 5.953], [1.22, 4.858, 4.685], [1.545, 12.899, 4.604], [4.469, 4.252, 5.529]], "Si": [[12.196, 12.412, 2.033], [9.685, 3.759, 11.885], [2.44, 4.395, 6.581], [12.255, 11.074, 8.418], [13.917, 8.8, 8.079], [9.236, 7.029, 11.134], [3.887, 4.697, 14.512], [14.287, 3.214, 4.939], [9.415, 11.676, 0.172], [2.763, 6.452, 12.586], [7.548, 6.928, 8.025], [0.716, 5.707, 9.507], [4.173, 14.35, 10.53], [6.223, 4.524, 6.982], [14.303, 11.545, 0.14], [10.689, 1.682, 10.149], [1.95, 10.74, 13.097], [11.592, 13.826, 9.0], [5.947, 1.005, 8.038], [11.511, 3.716, 4.216], [10.925, 6.172, 14.057], [8.911, 9.054, 13.791]]}}, "run_times": ["melt and quench on a learned NEP in LAMMPS, and an anneal on PET-MAD-S 1.6, 6 runs (100 atoms): 1,118 to 1,559 s each on 4 vCPUs (AMD EPYC).", "r²SCAN+rVV10 relaxation in VASP, 6 runs (100 atoms): 556 to 1,895 s each on 16 vCPUs (AMD EPYC).", "r²SCAN response to a field in VASP, 4 runs (100 atoms): 991 to 2,544 s each on 16 vCPUs (AMD EPYC, Intel Xeon).", "r²SCAN+rVV10 force constants in VASP, 4 runs (100 atoms): 548 to 1,164 s each on 16 vCPUs (AMD EPYC, Intel Xeon).", "r²SCAN+rVV10 elastic constants in VASP, 6 runs (100 atoms): 873 to 1,424 s each on 16 vCPUs (AMD EPYC).", "HSE06 levels in VASP, 4 runs (100 atoms): 132 to 187 s each on 16 vCPUs (AMD EPYC, Intel Xeon).", "r²SCAN optical spectrum in VASP, 4 runs (100 atoms): 387 to 1,063 s each on 16 vCPUs (AMD EPYC, Intel Xeon)."]}